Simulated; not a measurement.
{"formula": "Ag2InGaS4", "space_group": "I-4", "property": "point defect", "of": {"defect": "S vacancy"}, "method": {"name": "HSE06 supercell at one k-point, with the atoms held where r²SCAN left them after a search in PBEsol, and corrected for its size", "program": "VASP 6.6.1, with our DFT code for the band gap and the permittivities, and pydefect 0.10.1 for the correction", "known_error": "Seven anion vacancies' levels were 0.5 eV from measured ones on average."}, "notes": ["Charges from +2 to −2 were calculated, in a supercell of 48 atoms whose images lie 10.7 Å apart. There, at one mean-value k-point, away from Γ, VASP relaxed 13 defect structures with PBEsol, and then, with r²SCAN, the best at each charge that the defect held. A relaxation stops, often at its first step in the second functional, once it is predicted to gain under 4 meV more in the first or 8 meV in the second, and that gain is counted. One that runs out of steps may have up to 50 meV left. The size correction (after Kumagai and Oba) uses a static permittivity of 9.3 to 9.5 by axis.", "VASP then ran HSE06 on six of the defect's structures and on the perfect cell, with the atoms held. Those are the states that were stable in r²SCAN or might become so, and the hybrid hasn't tested any other charge. The valence-band top is the perfect cell's highest level, moved by r²SCAN's step from its k-point to the true top, and the gap of 1.8 eV is HSE06's by our DFT code.", "Only the nearest neighbours are listed, so longer bonds may be left out.", "The remaining notes are on the crystal's structure and ground state.", "r²SCAN puts Cu's and Ag's filled d levels too high, so such a compound's gap is typically 0.6 to 1.1 eV too narrow, and can close."], "caution": "Some of these results are doubtful; see the notes after them.", "structure": {"cell": {"a": 5.823, "c": 10.873}, "sites": [["Ag", "2a", 0, 0, 0], ["Ag", "2c", 0, 0.5, 0.25], ["In", "2b", 0, 0, 0.5], ["Ga", "2d", 0, 0.5, 0.75], ["S", "8g", 0.2244, 0.2653, 0.6316]], "relaxed_in": "r²SCAN", "starting_structure": "a calculated one from the Materials Project"}, "values": {"host_band_gap_eV": 1.83, "stable_charges": [2, 0, -1], "transition_levels": [{"charges": "+2/0", "above_valence_band_eV": 0.75, "below_conduction_band_eV": 1.08}, {"charges": "0/-1", "above_valence_band_eV": 1.82, "below_conduction_band_eV": 0.01}]}, "ground_state": {"method": "r²SCAN", "program": "our DFT code", "energy_above_hull_meV_per_atom": 0, "magnetic_order": "none"}, "notes_on_the_results": {"notes": ["As the Fermi level rises through the gap, the defect's charge goes from +2 to 0, then −1. (+2/0) lies 0.75 eV above the valence-band top and 1.08 eV below the conduction-band bottom. It takes more than one electron at once (negative U), and there the charge +1 lies 0.86 eV higher. (0/−1) lies 1.82 eV above the valence-band top and 0.01 eV below the conduction-band bottom.", "Counting from the valence-band top, the study from r²SCAN's energies, in the same gap, has (+2/0) at 0.67 eV; (0/−1) at 1.58 eV.", "At a charge of +2, one In atom nearby moves 1.0 Å away from the site, and then has 3 S at 2.41 to 2.43 Å. At a charge of 0, its nearest Ga (at first 2.29 Å away) moves about 0.25 Å inwards, its nearest In (at first 2.48 Å away) moves about 0.6 Å inwards, and its 2 nearest Ag (at first 2.55 to 2.57 Å away) move about 0.6 Å outwards. At a charge of −1, with one unpaired electron and 45% of the atoms' spin on one In and one Ga, one Ag atom nearby moves 1.1 Å towards the site, and then has 2 S at 2.70 to 2.79 Å, 1 Ag at 2.74 Å, 1 Ga at 2.79 Å and 1 In at 2.91 Å, while one other Ag atom moves 0.9 Å towards the site.", "The level (0/−1) lies so near the conduction-band bottom that the charge −1 may not be stable."]}, "run_times": {"this_property": ["Our DFT code, r²SCAN single point (8 atoms, 4×4×4 k-mesh): 6 s on 4 vCPUs (AMD EPYC).", "Our DFT code, HSE06 single point (8 atoms, 75 k-points): 30 s on 16 vCPUs (AMD EPYC).", "Our DFT code, r²SCAN single point with band energies (8 atoms, 5×5×5 k-mesh, bands at 4 k-points): 7 s on 4 vCPUs (AMD EPYC).", "Our DFT code, r²SCAN DFPT Γ-point phonons, permittivity and Born charges with their ground state (8 atoms, 128 k-points, 9×9×9 k-mesh for the density and further k-points of its own for the field's response): 80 s on 16 vCPUs (AMD EPYC).", "pydefect, finite-size charge corrections, 22 runs: 2 to 3 s each on 4 vCPUs (AMD EPYC), summing to 49 s.", "Its runs, timed or not, include those on the perfect crystal, and the semilocal search for the defect's structures."]}}